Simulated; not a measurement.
{"formula": "Y4SiSeS2", "space_group": "P2/m", "property": "orbital make-up of the electronic states", "method": {"name": "r²SCAN, with Löwdin's projections of the states", "program": "our DFT code", "known_error": "In our tests on 61 crystals, our DFT code and VASP agreed within 0.05 eV on a centre and 1 point on a share nine times in ten, but another choice of orbitals often changes a share by 10 to 60% of itself, and typically moves a centre by 0.1 eV, or by 0.3 for an early metal's d and 0.7 for a metal's p."}, "notes": ["Our DFT code projects the states on free atoms' orbitals, made orthogonal by Löwdin's method, and our own script averages over energy, so counts and shares are approximate.", "A shell's centre is the mean energy of the middle 80% of its filled states, over all its element's atoms, and its marks are the means around their 10% and 90% points. Its count includes its share of the bonds, so a formally empty shell has one too.", "Energies are from the Fermi level, and states are counted down to −17 eV. A shell may have gaps between its marks, so its centre is a mean and needn't be a level. Weight in a distant band can pull a mark far out, and the centre too.", "Densities of states are of both spins, and are converged to about 5%, except beside narrow peaks and in dips. Those at the Fermi level are averaged over about 0.1 eV, so beside a steep edge they take in its tail.", "The rest of the states lies in shells that aren't named, such as most elements' outer s, or in no orbital, as between the atoms. Most metals' empty p shells aren't projected on, so their neighbours' counts and shares take in part of that weight.", "The d shell of Y is wide enough to take in part of the neighbours' states, so its weight in the filled states and at the Fermi level can be too high.", "These states are calculated without spin–orbit coupling, which would split Se 4p."], "values": {"filled_shells": {"Y 4d": {"electrons_per_atom": 2.1, "centre_eV": null, "lower_mark_eV": null, "upper_mark_eV": -0.5}, "Si 3p": {"electrons_per_atom": 3.2, "centre_eV": -2.07, "lower_mark_eV": -3.4, "upper_mark_eV": -1.3}, "Se 4p": {"electrons_per_atom": 4.6, "centre_eV": -4.85, "lower_mark_eV": -6.0, "upper_mark_eV": -4.0}, "S 3p": {"electrons_per_atom": 4.7, "centre_eV": -5.19, "lower_mark_eV": -6.1, "upper_mark_eV": -4.2}}, "states_at_the_fermi_level_per_eV_per_atom": 0.32, "mean_states_per_eV_per_atom_in_ranges_from_the_fermi_level": {"−1.5 to 0 eV": 0.21, "−0.3 to 0 eV": 0.31, "0 to 0.3 eV": 0.31, "0 to 1.5 eV": 0.49}, "shares_at_the_fermi_level_percent": {"Y 4d": 81, "Si 3p": 5, "S 3p": 5, "Se 4p": 3, "the rest": 7}, "states_at_the_fermi_level_per_eV_per_atom_of_its_element": {"Y 4d": 0.52, "Si 3p": 0.12, "Se 4p": 0.071, "S 3p": 0.062}}, "structure": {"cell": {"a": 6.926, "b": 4.012, "c": 7.002, "beta": 109.35}, "sites": [["Y", "2m", 0.256, 0, 0.7643], ["Y", "2n", 0.249, 0.5, 0.2413], ["Si", "1a", 0, 0, 0], ["Se", "1f", 0, 0.5, 0.5], ["S", "1e", 0.5, 0.5, 0], ["S", "1g", 0.5, 0, 0.5]], "relaxed_in": "r²SCAN", "starting_structure": "a calculated one from the Alexandria database"}, "ground_state": {"method": "r²SCAN", "program": "our DFT code", "energy_above_hull_meV_per_atom": 21, "magnetic_order": "none"}, "notes_on_the_results": {"notes": ["Part of Y 4d lies far down, among the s bands, which pull its lower mark down to −9.7 eV, and can pull its centre too, which comes out at −3.59 eV, so neither is given as a value.", "Within 1.5 eV of the Fermi level the density of states, per eV and atom and averaged over about 0.1 eV, is highest (0.74) at the upper end of that range. Within 1.5 eV of the Fermi level it is lowest (0.10) at −1.00 eV."]}, "run_times": {"this_property": ["Our DFT code, r²SCAN single point with density of states (8 atoms, 324 k-points, 1,600-point k-mesh for the density of states): 26 s on 16 vCPUs (AMD EPYC)."]}}